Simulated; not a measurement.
{"formula": "YMnInSe3", "space_group": "P2_1/m", "property": "altermagnetism and spin splitting", "method": {"name": "r²SCAN+rVV10", "program": "dft", "known_error": "Its classing of a given order agreed with a second analysis for all 137 antiferromagnets in our tests, so it is as sure as the calculated order and structure."}, "notes": ["These values belong to the calculated collinear order, which may well not be the real one, and another order would have others.", "In the calculated order, spins are opposed in all of the Mn–Mn pairs at 2.97 Å and in none at 4.08 Å. The real crystal's pattern can be another.", "The remaining notes are on the crystal's structure and ground state.", "Without a U, the gap in r²SCAN+rVV10 of a compound with moments on an open d shell can be several times too narrow.", "r²SCAN+rVV10 can choose the wrong magnetic order, or give one to a crystal that really has none."], "structure": {"cell": {"a": 7.927, "b": 4.084, "c": 10.723, "beta": 107.77}, "sites": [["Y", "2e", 0.1992, 0.25, 0.1351], ["Mn", "2e", 0.5565, 0.25, 0.6052], ["In", "2e", 0.7919, 0.25, 0.2956], ["Se", "2e", 0.0561, 0.25, 0.8615], ["Se", "2e", 0.2684, 0.25, 0.425], ["Se", "2e", 0.5427, 0.25, 0.8348]], "relaxed_in": "r²SCAN+rVV10", "starting_structure": "a calculated one from the Open Quantum Materials Database"}, "values": {"is_altermagnet": false, "largest_spin_moment_within_a_sphere_μB": 4.11}, "ground_state": {"method": "r²SCAN+rVV10", "program": "dft", "energy_above_hull_meV_per_atom": 70, "magnetic_order": "antiferromagnetic"}, "notes_on_the_results": {"notes": ["It isn't an altermagnet, since an inversion takes one spin's atoms to the other's, which makes the two spins' bands the same at every k-point. None of the orders that were searched is one."]}}